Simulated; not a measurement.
{"formula": "LiTl3Np2Te6", "space_group": "C2/m", "property": "Bader charges", "method": {"name": "r²SCAN+rVV10, with Bader's analysis of the density", "program": "our DFT code", "known_error": "In our tests on over 100 crystals, our DFT code's and VASP's mean charges of an element differed by 0.01 e in the median, and by about 0.3 e at most, in perchlorates, where our DFT code's match a calculation with all the electrons."}, "notes": ["A Bader charge is not an oxidation state: in a salt it's usually smaller, and in an alloy it also counts how the atoms share the space.", "Our own script averages the atoms' charges, and gives any maximum of the density on a bond between two like atoms of a non-metal or metalloid to those atoms.", "The values leave out spin–orbit coupling.", "The remaining notes are on the crystal's structure and ground state.", "A partly filled 5f shell has several states in r²SCAN, and a calculation can end in one that is up to 0.1 eV per atom above the lowest, with another gap and another ranking of the magnetic orders.", "The ground state's moments on neptunium are the spins alone, without the orbital moments that spin–orbit coupling brings. The real moments on neptunium, and their order, may be quite different, or they may vanish.", "With moments on an open 5f shell, the gap in r²SCAN+rVV10 was typically one to two thirds of HSE06's in our tests, both without spin–orbit coupling, which may narrow them.", "With spin–orbit coupling a gap in r²SCAN+rVV10 is usually too narrow, so it needn't be nearer the real one than the gap without.", "r²SCAN+rVV10 can choose the wrong magnetic order, or give one to a crystal that really has none."], "values": {"mean_charges_e": {"Li": 0.91, "Tl": 0.48, "Np": 1.68, "Te": -0.95}, "mean_basin_volumes_Å3": {"Li": 4.5, "Tl": 31.9, "Np": 22.4, "Te": 43.4}}, "structure": {"cell": {"a": 7.632, "b": 13.215, "c": 8.423, "beta": 107.44}, "sites": [["Li", "2a", 0, 0, 0], ["Tl", "2d", 0, 0.5, 0.5], ["Tl", "4h", 0, 0.1644, 0.5], ["Np", "4g", 0, 0.3328, 0], ["Te", "4i", 0.2682, 0, 0.7901], ["Te", "8j", 0.2428, 0.1705, 0.2174]], "relaxed_in": "r²SCAN+rVV10", "starting_structure": "a calculated one from the Alexandria database"}, "ground_state": {"method": "r²SCAN+rVV10", "program": "our DFT code", "energy_above_hull_meV_per_atom": 49, "magnetic_order": "antiferromagnetic"}, "run_times": {"this_property": ["Our DFT code, r²SCAN+rVV10 single point with Bader charges (12 atoms, 100 k-points, spin-polarised): 78 s on 16 vCPUs (AMD EPYC)."]}}